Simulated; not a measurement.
{"formula": "BaZn2As2", "space_group": "Pnma", "property": "effective masses", "method": {"name": "r²SCAN without spin–orbit coupling or phonons, as the bare bands' conductivity masses, averaged over each edge's carriers at 300 K", "program": "The DFT code and BoltzTraP2 26.3.1", "known_error": "In our tests against HSE06 with spin–orbit coupling, r²SCAN's mean masses were 8% off for the electrons of 12 semiconductors and 13% off for the holes of nine, which were mostly too light."}, "notes": ["A carrier's mass is the harmonic mean over directions.", "The distance to the next band is the least at one k-point, among the states within 0.1 eV of the edge."], "caution": "The crystal's structure or ground state is in some doubt; see the notes after the results.", "values": {"electron_mass_mₑ": 0.34, "electron_masses_by_direction_mₑ": {"along b": 0.16, "along a": 0.76, "along c": 0.98}, "electron_density_of_states_mass_mₑ": 0.48, "effective_density_of_conduction_states_at_300_K_per_cm3": 8.3e+18, "conduction_bottom_at": "Γ", "distance_to_the_next_conduction_band_eV": 0.38, "hole_mass_mₑ": 0.45, "hole_masses_by_direction_mₑ": {"along a": 0.24, "along c": 0.77, "along b": 0.86}, "hole_density_of_states_mass_mₑ": 0.57, "effective_density_of_valence_states_at_300_K_per_cm3": 1.1e+19, "valence_top_at": "Γ", "distance_to_the_next_valence_band_eV": 0.05}, "structure": {"cell": {"a": 10.032, "b": 4.246, "c": 10.874}, "sites": [["Ba", "4c", 0.247, 0.25, 0.3262], ["Zn", "4c", 0.048, 0.25, 0.6172], ["Zn", "4c", 0.099, 0.25, 0.0505], ["As", "4c", 0.3504, 0.25, 0.0399], ["As", "4c", 0.4788, 0.25, 0.6595]], "relaxed_in": "r²SCAN", "starting_structure": "a measured one from the Crystallography Open Database"}, "ground_state": {"method": "r²SCAN", "program": "dft", "energy_above_hull_meV_per_atom": 0, "magnetic_order": "none"}, "notes_on_the_results": {"notes": ["The remaining notes are on the crystal's structure and ground state.", "Learned potentials relaxed some other structures of this formula and put them higher, and DFT didn't calculate them, so one may still be lower.", "At its size, the gap in r²SCAN is typically 20 to 40% too narrow, by our tests, and can be under half the real one."]}, "run_times": {"this_property": ["r²SCAN single point with band energies, 6 runs (20 atoms, 60 k-points): from 16 s (bands at 32 k-points) to 38 s (bands at 320 k-points) on 16 vCPUs (AMD EPYC), summing to 2.9 min.", "BoltzTraP2, band interpolation and Boltzmann transport (20 atoms, 8 bands, 567 irreducible k-points): 9 s on 4 vCPUs (AMD EPYC).", "Together these used 46 vCPU-minutes."]}}